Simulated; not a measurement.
{"formula": "LaNb2Ga4", "space_group": "I4/mmm", "property": "relaxed structure and formation energy", "method": {"name": "r²SCAN", "program": "dft", "known_error": "On alloys and other crystals with few anions or none in our tests, it missed measured formation enthalpies by 0.05 eV per atom and volumes by 1.5% on average. Its competing phases and elements may have used any of our builds. Put on one zero, their energies agreed within 0.13 meV per atom in nine of ten, but about one magnetic run in fifty ended in another state."}, "notes": ["A learned potential took the relaxation's first steps, and DFT finished it. No distortion of lower symmetry was looked for, except any that an order of spins or orbitals brings, so the crystal may be unstable against one.", "The hull is built from a list of measured and predicted phases of these elements, in the same method. Most of those were relaxed by a learned potential and then loosely by DFT, which in a few left the potential's cell as it was.", "In our tests the cohesive energies of 22 transition metals missed by 0.4 eV per atom on average, and a compound carries its elements' errors in proportion.", "The states at the Fermi level are averaged over about 0.1 eV.", "Our list of phases has no other structure of this formula, so none was compared."], "values": {"formation_energy_eV_per_atom": -0.479, "energy_above_hull_meV_per_atom": 115, "cohesive_energy_eV_per_atom": 4.5, "band_gap_eV": 0.0, "states_at_fermi_level_per_eV_per_atom": 0.58, "unenhanced_sommerfeld_coefficient_mJ_per_K2_per_mol_of_atoms": 1.37, "density_g_per_cm3": 7.57, "volume_Å3_per_atom": 18.92, "magnetic_order": "none", "dimensions_of_bonding": 3, "is_polar": false, "nearest_neighbours_Å": {"Ga–Ga": 2.64, "Nb–Nb": 2.8, "La–Ga": 2.99}, "neighbours": {"La": "12 Ga (4 at 2.99 and 8 at 3.37 Å) and 8 Nb at 3.71 Å", "Nb": "2 Nb at 2.80 Å, 8 Ga at 2.86 Å and 4 La at 3.71 Å", "Ga": "4 Ga (2 at 2.64 and 2 at 3.02 Å), 4 Nb at 2.86 Å and 3 La (1 at 2.99 and 2 at 3.37 Å)"}, "lowest_mixture_of_other_formulas": [{"formula": "La3Ga8", "space_group": "Immm", "share_of_atoms": 0.524, "formation_energy_eV_per_atom": -0.727, "structure_is_from": "Alexandria"}, {"formula": "Nb3Ga2", "space_group": "P4/mbm", "share_of_atoms": 0.476, "formation_energy_eV_per_atom": -0.449, "structure_is_from": "the Materials Project"}], "energy_above_that_mixture_meV_per_atom": 115}, "structure": {"cell": {"a": 6.877, "c": 5.603}, "sites": [["La", "2a", 0, 0, 0], ["Nb", "4d", 0, 0.5, 0.25], ["Ga", "8h", 0.3078, 0.3078, 0]], "relaxed_in": "r²SCAN", "before_relaxation": {"source": "a calculated one from the Alexandria database", "space_group": "I4/mmm", "cell": {"a": 6.919, "c": 5.618}, "sites": [["La", "2a", 0, 0, 0], ["Nb", "4d", 0, 0.5, 0.25], ["Ga", "8h", 0.307, 0.307, 0]]}}, "notes_on_the_results": {"notes": ["The formation energy is relative to double hcp La, bcc Nb and α-Ga.", "No lower state came from starting with parallel or opposed spins."]}, "run_times": {"relaxation_and_ground_state": ["The learned potential PET-MAD, first guess at the structure, which DFT may not use (7 atoms): 12 s on 4 vCPUs (AMD EPYC).", "r²SCAN single point, 10 runs: from 7 s (7 atoms, 256 k-points, light settings) to 21 s (14 atoms, 128 k-points, spin-polarised, light settings) on 4 vCPUs, summing to 2.3 min.", "r²SCAN single point (14 atoms, 128 k-points, spin-polarised, light settings): 10 s on 16 vCPUs (AMD EPYC).", "r²SCAN relaxation (7 atoms, 7×7×7 k-mesh, 5 steps): 17 s on 4 vCPUs (AMD EPYC).", "r²SCAN relaxation (7 atoms, 9×9×9 k-mesh, 4 steps): 7 s on 16 vCPUs (AMD EPYC).", "r²SCAN single point with band energies (7 atoms, 7×7×7 k-mesh, bands at 150 k-points): 19 s on 4 vCPUs (AMD EPYC).", "Together these used 17 vCPU-minutes."]}}